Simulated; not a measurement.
{"formula": "HgGa2S4", "space_group": "I-4", "property": "relaxed structure and ground state", "method": {"name": "LDA", "program": "dft", "in_general": "The crystal is relaxed with density functional theory in a plane-wave PAW code, using LDA, the local density approximation, with spin. DFT starts from a learned potential's guess (PET-MAD or PET-OMat) where that lies near the starting structure, and from the starting structure too where the guess goes far. A few collinear magnetic orders are tried wherever a moment survives, and the relaxation keeps the starting symmetry unless such an order lowers it. All this is at 0 K, for perfectly ordered crystals, without zero-point energy, spin–orbit coupling, a Hubbard U or long-range dispersion forces.", "caveats": ["Its PAW files were made for PBE, and in tests two programs' LDA formation energies typically differed by 0.01 eV per atom, and by 0.02 in oxides."]}, "structure": {"cell": {"a": 5.429, "c": 10.145}, "sites": [["Hg", "2a", 0, 0, 0], ["Ga", "2b", 0, 0, 0.5], ["Ga", "2c", 0, 0.5, 0.25], ["S", "8g", 0.224, 0.2372, 0.6395]], "relaxed_in": "LDA", "starting_structure": "a measured one from the Crystallography Open Database", "before_relaxation": {"space_group": "I-4", "cell": {"a": 5.511, "c": 10.239}, "sites": [["Hg", "2a", 0, 0, 0], ["Ga", "2b", 0, 0, 0.5], ["Ga", "2c", 0, 0.5, 0.25], ["S", "8g", 0.2282, 0.2325, 0.6374]]}}, "values": {"volume_Å3_per_atom": 21.36, "density_g_per_cm3": 5.2, "formation_energy_eV_per_atom": -0.587, "band_gap_eV": 1.59, "least_direct_gap_eV": 1.59, "magnetic_order": "none"}, "measured": ["Measured at an unlisted temperature: a = 5.511 Å and c = 10.239 Å (Schwer and Krämer, Zeitschrift für Kristallographie 190, 103, 1990; COD 8104319). The relaxed volume is 3.8% smaller. In the measured cell, the relaxed fractional coordinates put every atom within 0.05 Å of its measured place."], "notes_on_the_results": {"notes": ["Relaxed HgGa₂S₄: space group I-4, 7 atoms in the primitive cell, 21.36 Å³ per atom, 5.20 g/cm³", "Neighbours: Hg has 4 S at 2.51 Å [HgS₄ tetrahedron]. Ga1 has 4 S at 2.27 Å [GaS₄ tetrahedron, angles 103 to 113°]. Ga2 has 4 S at 2.27 Å [GaS₄ tetrahedron, angles 104 to 121°]. S has 2 Ga at 2.27 Å (110° apart) and 1 Hg at 2.51 Å. The shortest Hg–Ga distance is 3.72 Å and Ga–Ga 3.72 Å.", "Formation energy: −0.587 eV per atom, from solid Hg (space group R-3m), α-Ga (space group Cmce) and orthorhombic S₈ (space group Fddd).", "Magnetism: no moments survive from a start with parallel spins.", "Band gap (LDA): 1.59 eV, direct, at Γ."]}, "run_times": {"this_calculation": ["LDA single point, 2 runs (7 atoms): 8 s (4×4×4 k-mesh, spin-polarised) and 9 s (245 k-points) on 4 vCPUs (AMD EPYC).", "LDA relaxation (7 atoms, 4×4×4 k-mesh, 6 steps): 11 s on 4 vCPUs (AMD EPYC).", "LDA single point with band energies, 2 runs (7 atoms, 75 k-points): 4 s (bands at 3 k-points) and 8 s (bands at 80 k-points) on 4 vCPUs (AMD EPYC).", "Together these used 2.7 vCPU-minutes."]}}